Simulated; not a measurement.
{"formula": "Mg2SnSiAs4", "space_group": "I-4", "property": "point defect", "of": {"defect": "Sn on Mg's site", "site": ["Mg", "2a", 0, 0, 0]}, "method": {"name": "HSE06 supercell at one k-point, with the atoms held where r²SCAN+rVV10 left them after a search in PBEsol, and corrected for its size", "program": "VASP 6.6.1, with our DFT code for the band gap and the permittivities, and pydefect 0.10.1 for the correction"}, "notes": ["Charges from +2 to −4 were calculated, in a supercell of 48 atoms whose images lie 11.0 Å apart. There, at one mean-value k-point, away from Γ, VASP relaxed 29 defect structures with PBEsol, and then, with r²SCAN+rVV10, the best at each charge that the defect held. A relaxation stops, often at its first step in the second functional, once it is predicted to gain under 4 meV more in the first or 8 meV in the second, and that gain is counted. One that runs out of steps may have up to 50 meV left. The size correction (after Kumagai and Oba) uses a static permittivity of 11.3 to 11.8 by axis. Of two sites it is on the one that is lowest at a charge of +2, by 0.10 eV in PBEsol. Its other charges were started only there, and on another site its levels may differ.", "Only the nearest neighbours are listed, so longer bonds may be left out.", "The remaining notes are on the crystal's structure and ground state.", "The gap in r²SCAN+rVV10 is typically 20 to 30% too narrow, by our tests."], "caution": "Some of these results are doubtful; see the notes after them.", "values": {"host_band_gap_eV": 1.89, "stable_charges": [2, 1, 0], "transition_levels": [{"charges": "+2/+1", "above_valence_band_eV": 1.33, "below_conduction_band_eV": 0.56}, {"charges": "+1/0", "above_valence_band_eV": 1.4, "below_conduction_band_eV": 0.49}]}, "structure": {"cell": {"a": 5.979, "c": 11.294}, "sites": [["Mg", "2a", 0, 0, 0], ["Mg", "2c", 0, 0.5, 0.25], ["Sn", "2b", 0, 0, 0.5], ["Si", "2d", 0, 0.5, 0.75], ["As", "8g", 0.2297, 0.268, 0.8665]], "relaxed_in": "r²SCAN+rVV10", "starting_structure": "a calculated one from the Open Quantum Materials Database"}, "ground_state": {"method": "r²SCAN+rVV10", "program": "our DFT code", "energy_above_hull_meV_per_atom": 3, "magnetic_order": "none"}, "notes_on_the_results": {"notes": ["VASP then ran HSE06 on six of the defect's structures and on the perfect cell, with the atoms held. Those are the states that were stable in r²SCAN or might become so, and the hybrid hasn't tested any other charge. The valence-band top is the perfect cell's highest level, moved by r²SCAN's step from its k-point to the true top, and the gap of 1.9 eV is HSE06's by our DFT code. These values leave out spin–orbit coupling, which narrows the ground state's gap by 0.06 eV.", "As the Fermi level rises through the gap, the defect's charge goes from +2 to +1, then 0. (+2/+1) lies 1.33 eV above the valence-band top and 0.56 eV below the conduction-band bottom. (+1/0) lies 1.40 eV above the valence-band top and 0.49 eV below the conduction-band bottom. No negative state was found to be stable in the gap (though the crossing (0/−2) lies only 0.07 eV inside the conduction band).", "Counting from the valence-band top, the study from r²SCAN+rVV10's energies, in the same gap, has (+2/+1) at 1.20 eV; (+1/0) at 1.35 eV; (0/−2) at 1.86 eV.", "At a charge of +2, it has 4 As at 2.65 Å, where Mg had 4 As at 2.59 Å. At a charge of +1, with one unpaired electron and 66% of the atoms' spin on one Sn and three As, it has 4 As at 2.71 Å, where Mg had 4 As at 2.59 Å. At a charge of 0, it has 3 As at 2.65 to 2.69 Å and 1 Mg at 3.07 Å, where Mg had 4 As at 2.59 Å (of which 1 As is now 3.62 Å away), and lies 1.4 Å off the site.", "At a charge of −2 and −4 at least one starting structure didn't settle, or rearranged the whole cell, and is left out.", "The charge +1 is stable by only 0.03 eV, which is within this method's error, so it may not be stable at all."], "on_the_method": {"known_error": "This sort of defect wasn't checked systematically, but donors' levels deeper than 0.1 eV were 0.3 eV from measured ones on average, and anion vacancies' 0.5 eV."}}, "run_times": {"this_property": ["Our DFT code, r²SCAN single point, 2 runs (8 atoms): 8 s (4×4×4 k-mesh) and 13 s (200 k-points) on 4 vCPUs (AMD EPYC).", "Our DFT code, r²SCAN single point with band energies, 2 runs (8 atoms, 4×4×4 k-mesh): 10 s (bands at 18 k-points) and 19 s (bands at 62 k-points) on 4 vCPUs (AMD EPYC).", "Our DFT code, HSE06 single point with band energies (8 atoms, 4×4×4 k-mesh, bands at 3 k-points): 59 s on 16 vCPUs (AMD EPYC).", "Our DFT code, r²SCAN single point with band energies (8 atoms, 5×5×5 k-mesh, bands at 4 k-points): 9 s on 4 vCPUs (AMD EPYC).", "Our DFT code, r²SCAN DFPT Γ-point phonons, permittivity and Born charges with their ground state (8 atoms, 75 k-points, 7×7×7 k-mesh for the density and further k-points of its own for the field's response): 69 s on 16 vCPUs (AMD EPYC).", "pydefect, finite-size charge corrections, 39 runs: 2 to 3 s each on 4 vCPUs (AMD EPYC), summing to 95 s.", "Its runs, timed or not, include those on the perfect crystal, and the semilocal search for the defect's structures."]}}